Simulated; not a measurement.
{"formula": "Sc5Co2Te", "space_group": "I4/mcm", "property": "magnetocrystalline anisotropy and orbital moments", "method": {"name": "r²SCAN with spin–orbit coupling, in the projected form, by second variation, summed by tetrahedra, without the spins' canting", "program": "dft", "known_error": "On 20 ferromagnetic metals in our tests, given their measured structures and orders, it had the measured easy direction for 16 and the anisotropy constant within a factor of two for 10, but another order can reverse its sign. r²SCAN has no unique form for spins that can tilt. On 60 random magnets with small cells, in the DFT code but with smearing, older PAW data and coarser k-meshes, the spin–orbit part in its multicollinear form, which we trust less, differed from the projected form's by a median of 21%, and had the other sign for 6."}, "notes": ["The anisotropy is for 0 K, and includes the dipolar energy. We haven't tested the orbital moments against measurements.", "An element's sites are numbered as they come in the structure.", "The remaining notes are on the crystal's structure and ground state.", "r²SCAN can give a metal moments that are too large, or that the real one lacks, and can choose the wrong order."], "caution": "Some of these results are doubtful; see the notes after them.", "values": {"anisotropy_constant_MJ_per_m3": -0.16, "anisotropy_energy_meV_per_magnetic_atom": -0.08, "easy_plane_at_right_angles_to": "c", "direction_is_clear_of_the_k_point_error": false, "spin_magnetisation_T": 0.07, "orbital_moments_μB": {"spins along c": {"Sc1": -0.008, "Sc2": -0.002, "Co": 0.051}, "spins along a": {"Sc1": -0.001, "Sc2": -0.003, "Co": 0.037}}}, "structure": {"cell": {"a": 6.878, "c": 13.478}, "sites": [["Sc", "4c", 0, 0, 0], ["Sc", "16l", 0.157, 0.657, 0.1318], ["Co", "8h", 0.3614, 0.8614, 0], ["Te", "4a", 0, 0, 0.25]], "relaxed_in": "r²SCAN", "starting_structure": "a calculated one from the Alexandria database"}, "ground_state": {"method": "r²SCAN", "program": "dft", "energy_above_hull_meV_per_atom": 52, "magnetic_order": "ferromagnetic", "kind_of_order_is_decided_in_this_method": false}, "notes_on_the_results": {"notes": ["Spin–orbit coupling is added to the collinear state by second variation. In r²SCAN the spin moments within atomic spheres are Sc1 −0.14, Sc2 −0.06, Co 0.81 μB.", "The spins come out lying in the plane at right angles to c. Along c they cost 0.080 meV per magnetic atom more, so K = −0.160 MJ/m³, to within about 0.096 from the k-points and how they are summed. K is too near its error, so which direction is easier isn't settled.", "In meV per magnetic atom, the energy along a less that along c is made of +0.018 from spin–orbit coupling in second variation with smearing, −0.096 from removing the smearing and −0.001 from the dipolar fields between the atoms (without a sample's shape). Half the change in each element's spin–orbit energy is Sc −0.008, Co +0.034, Te −0.008. That splits what two elements cause together equally between them, and would add up to the first part if second order were exact. The shares leave out what removing the smearing adds, so they are at best a rough guide to which element causes the anisotropy.", "Orbital moments are means over a site's atoms, projected on orthogonalised (Löwdin) atomic orbitals, in second variation, and positive where parallel to the atom's spin.", "The anisotropy field 2|K|/M would be 5.8 T, but no field, magnetic hardness or energy product is given as a value, since K's sign isn't settled.", "The dipolar part is summed over the spin density of the run without spin–orbit coupling. It leaves out each atom's field on itself, taking an atom to be all the points that lie nearest to it. With touching spheres as the atoms, it would be −0.002 meV per magnetic atom, in place of −0.001.", "In its projected form, r²SCAN sees the spin density only along the direction that is being tested, so a tilt of the spins away from that direction has no exchange field. Symmetry lets the spins cant when they lie along some of these directions. The projected form leaves out the energy of that canting, which can exceed the whole anisotropy, and reverse its sign.", "The finest k-mesh has 3,969 points. The directions' energies are summed on it by tetrahedra, which have no smearing but converge more slowly with the k-mesh. The density, the spin and orbital moments and the elements' shares have a Gaussian smearing of 0.1 eV. The PAW data and the cutoff, of 561 eV, are the defaults of the DFT code.", "The remaining notes are on the crystal's structure and ground state.", "The magnetic order is undecided, since the lowest states are too close to rank with confidence."]}, "run_times": {"this_property": ["r²SCAN single point (16 atoms, 147 k-points, spin-polarised): 44 s on 8 vCPUs (Intel Xeon).", "NumPy and SciPy, dipolar sum over the spin density: 10 s on 8 vCPUs (Intel Xeon).", "r²SCAN single point with force-theorem magnetic anisotropy, continued from the converged state, 2 runs (16 atoms, 147 k-points, spin-polarised): 3.8 min (1,176-point k-mesh for the non-self-consistent bands) and 7.9 min (3,969-point k-mesh for the non-self-consistent bands) on 8 vCPUs (Intel Xeon).", "Together these used 1.7 vCPU-hours."]}}